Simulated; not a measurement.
{"film": "amorphous In–Ga–Zn oxide (In:Ga:Zn = 1:3:6)", "defect": "one H in an oxygen vacancy", "series": "Single H atoms in oxygen vacancies in amorphous In–Ga–Zn oxide (In:Ga:Zn = 1:3:6), from site to site", "method": "Plane-wave PAW DFT in our DFT code, at the one k-point (¼, ¼, ¼) and at the film's own fixed lattice. r²SCAN found the structures, with the middle of a smooth cutoff at 330 eV in the searches and then at 540 eV. HSE06, DD-PBE0 and HISS are single points at those structures, at 510 eV. DD-PBE0 has 1/ε∞ = 0.288 of exact exchange, by the film's calculated ε∞, and HISS is a double range-separated hybrid. An even number of electrons was relaxed without spin, and then tested for a lower magnetic state in r²SCAN, but in the hybrids only at saddles with a narrow gap. \"HSE06, relaxed\" is no single point, but has each structure converged again in HSE06. At each charge DFT relaxed starting structures about the site, and for a full shell that stayed there a learned potential proposed more. The lowest form at the site was taken, which needn't be the lowest in the cell. Where hops were searched, it then settled, step by step, into any lower minimum that it reaches with its electrons kept, either over less than 0.2 eV or, if that minimum is no hop away, by a way no higher than its lowest hop. Values are for the settled form unless they say otherwise. Only forms with the H on metal were searched, and a hydroxyl beside trapped electrons may lie lower. Further electrons count as the defect's if a metal within 4.2 Å of the H has a good share of them, so their trap may be a new bond beside it. Some starts at −1 moved metals or an O by 1 to 3 Å to make room for one, and how fast such a form arises is unknown. The learned potential followed up only the first round of those starts, and only where that gave a new or lower form. A formation energy has the Fermi level at the conduction edge, counts O from ½O₂ and H from ½H₂ at rest, and has Kumagai and Oba's correction for a charge's images. A level (q/q′) is the Fermi level at which those charges tie. Levels are counted from the same method's conduction edge in the perfect cell, with its atoms at rest, so a negative one is in the gap and a positive one in the band. That edge is at Γ, from a 2×2×2 mesh. Electrons that spread over more than a quarter of the atoms are the band's, and give no value. Atoms' shares and charges, lengths and harmonic wavenumbers are r²SCAN's. A free energy adds the ideal gas and three modes for each atom that comes or goes, and no other change in the film's vibrations or edges. To see whether the glass itself had relaxed, each full shell's form was undone, with any missing O put back in the best of up to 25 holes. A form one hop away wasn't, and may include such a gain. It's the end of one of the lowest few hops, and others may end lower. In, Ga and Zn count as bonded to O within 2.65, 2.35 and 2.5 Å, and to H within 2.45, 2.2 and 2.25. A bond to O is broken or made if it passes that by 0.15 Å on both sides. Coordinates are in Å from the O, the vacant site, the H or the middle of two H.", "film's_making": "The film is modelled by 8 cubic, periodic and stoichiometric cells of 154 atoms, with no surface and no hydrogen of their own. A learned potential cooled each from a melt, at 10 K/ps from 1,900 to 700 K, at no pressure. r²SCAN relaxed the cells to zero pressure, though a cube keeps a shear stress of about 1 GPa, and aged them: it put a vacancy (neutral, and +2) or a proton at each O, or a hydride beside each metal atom, relaxed, undid that and relaxed again, and kept any form that was over 0.04 eV lower with no O–O or metal–metal bond. A wider search can still find lower ones. A sputtered or ALD film isn't made so, and its structure may differ.", "known_errors": "At 34 sites r²SCAN's search was repeated with twice the effort and another seed. Of their 60 forms, 49 kept their energy within 0.05 eV. Seven came out lower, by up to 0.4 eV (about 30% of r²SCAN's gap), and four higher, by up to 0.75. Forms in five compositions were relaxed again in cells eight times as large, in r²SCAN at the lower cutoff and with no new search. Some bare vacancies then gave their electrons to the band, and fell by 0.4 to 1.5 eV (30% of r²SCAN's gap or more), so the small cell can hold forms that a film wouldn't. They were all three neutral ones whose filled level lay within 0.3 eV of the conduction edge, three of 13 from there to 0.7, and seven of nine at +1 within 0.6, but none of 13 deeper forms. With electrons kept at the defect, 39 levels moved by 0.05 eV (root mean square; 4% of that gap), and 81 formation energies by 0.06, but 20 others, in which more than five atoms move over 0.5 Å, by 0.18 (15%). At the same structures, 16 r²SCAN levels differed in VASP by 0.04 eV, and 40 formation energies by 0.07 (root mean squares; 3 and 5% of the gap). From each method's conduction edge, 29 levels lay on average 0.57 eV higher in r²SCAN than in the RPA with G₀W₀'s edge, and 0.40 higher in HSE06 (19 and 14% of G₀W₀'s gap). DD-PBE0's and HISS's differed from the RPA's by 2 and 5% of it (root mean squares), though their gaps are 17% wider. Those tests were made before starts that rearrange the film were added at −1. With about twice the starts, that form's energy then stayed within 0.05 eV at 11 of 16 sites, fell at two, by up to 0.7 eV (about half of r²SCAN's gap), and rose at three, by up to 0.5. In cells eight times as large, 20 forms with two electrons trapped beside one H were relaxed again too. Five of the nine whose filled level lay over r²SCAN's conduction edge or within 0.3 eV of it gave them to the band, but none of 11 deeper ones. With their electrons kept, their levels moved by 0.05 eV (root mean square; 3% of r²SCAN's gap). ", "lab_check": "We found no measured thermodynamic level or formation energy of this defect in an amorphous film, so those and their trends with composition are unchecked. In crystalline ZnO, r²SCAN makes H on an O site a shallow donor, as is observed. Five of hydrogen's harmonic wavenumbers in crystalline ZnO and In₂O₃ were 5.3% from measured ones in r²SCAN (root mean square, with the stretches' anharmonicity taken out), which just misses our bar of 5%. This defect's two were 8% low and 5% high. HSE06's gap of amorphous InGaZnO₄ is 21% under measured ones, and DD-PBE0's and HISS's are 8 to 9% over.", "cell": {"atoms": "In7 Ga21 Zn42 O84", "side_Å": 12.59, "film's_density_g/cm³": 5.44}, "site": "cell 7, site 73 (Zn4), an O that was chosen at random, apart from its cell's others", "that_O_in_the_perfect_film": {"its_metals_(and_how_many_O_each_has)": "Zn at 1.97 Å (4 O), Zn at 1.97 Å (4 O), Zn at 1.98 Å (4 O), Zn at 2.07 Å (4 O)", "Bader_charge_e": -1.26, "electron's_potential_energy_over_the_mean_at_O_eV": -0.16, "atoms_within_3.5_Å_xyz": "O 0.00 0.00 0.00; Zn -1.87 0.21 -0.59; Zn 0.74 -1.71 -0.65; Zn 0.54 -0.33 1.87; Zn 1.21 1.67 -0.16; O 2.02 1.03 1.60; O -2.45 1.27 1.12; O 2.63 -1.36 -0.70; O -2.27 -1.68 -1.17; Zn 3.06 -0.49 0.94; O -0.47 0.85 -3.16; O 2.10 1.63 -1.99; O -0.65 -0.07 3.34; O 1.98 -1.73 2.25; O 0.55 -3.40 0.39"}, "cell's_gap_eV": {"r²SCAN": 1.67, "HSE06": 2.87, "DD-PBE0": 3.94, "HISS": 3.77, "HSE06, relaxed": 2.91}, "calculated_static_permittivity_in_the_correction": 11.7, "charges": [{"charge": "+1", "starting_structures": "28", "hydrogen_is": "H on metal", "hydrogen": [{"nearest_O_Å": 2.776, "its_metals": "Zn at 1.66 Å (3 O), Zn at 1.68 Å (3 O)", "Bader_charge_e": -0.41}], "from_the_chosen_site_Å": 0.73, "film's_change": {"furthest_move": "Zn by 0.97 Å", "move_over_0.5_Å": "2 Zn and 1 O", "bonds_broken": "1 Zn–O", "bonds_made": "2 Zn–O"}, "atoms_within_3.5_Å_xyz": "H 0.00 0.00 0.00; Zn 0.70 0.20 1.49; Zn 0.85 -1.19 -0.82; O -2.04 -1.13 -1.50; Zn -2.65 0.66 -1.01; O 2.16 1.63 1.21; O 2.69 -0.69 -1.06; O -0.46 0.68 2.90; O 0.76 -2.92 0.12; O -2.44 1.80 0.66; O 2.18 -1.14 1.93; Zn 3.23 0.08 0.61; Ga -2.20 0.95 2.30; O 0.54 -2.25 -2.43; Zn 2.09 2.75 -0.41", "H's_wavenumbers_cm⁻¹": [1469, 1210, 520], "formation_energy_eV": {"r²SCAN": 3.16, "HSE06": 3.29, "DD-PBE0": 3.76, "HISS": 3.82, "HSE06, relaxed": 3.31}, "of_which_the_images'_correction_in_r²SCAN_eV": 0.12, "to_add_for_a_free_energy_eV": {"for its O, against 0.2 bar of O₂": {"100 °C": -0.39}, "for its H, against 0.05 bar of H₂": {"100 °C": 0.31}, "note": "Those two gases can't be in equilibrium together. In H₂, water sets a far lower potential for O, which wasn't calculated."}}, {"charge": "0", "starting_structures": "6, of which 3 gave electrons to the conduction band", "hydrogen_is": "H on metal", "hydrogen": [{"nearest_O_Å": 2.73, "its_metals": "Zn at 1.70 Å (3 O), Zn at 1.71 Å (3 O)", "Bader_charge_e": -0.45}], "trapped_electrons": {"of_the_highest_filled_level": "Zn with 3 O has 24% (and gains 0.32 e), Zn with 3 O has 20% (and gains 0.27 e)", "closest_of_those_metals": "Zn–Zn at 2.58 Å, against 2.88 in the perfect film"}, "from_the_chosen_site_Å": 1.09, "film's_change": {"furthest_move": "O by 0.37 Å"}, "trapped_electrons'_Kohn–Sham_level_eV": {"r²SCAN": -0.24, "HSE06": -0.86, "DD-PBE0": -1.83, "HISS": -1.43, "HSE06, relaxed": -0.78}, "formation_energy_eV": {"r²SCAN": 4.51, "HSE06": 4.44, "DD-PBE0": 4.49, "HISS": 4.75, "HSE06, relaxed": 4.43}}, {"charge": "−1", "starting_structures": "63, of which 24 gave electrons to the conduction band, 4 trapped their charge elsewhere in the film and 4 went to another place or bonding", "hydrogen_is": "H on metal", "hydrogen": [{"nearest_O_Å": 2.548, "its_metals": "Zn at 1.63 Å (3 O), Zn at 1.79 Å (3 O)", "Bader_charge_e": -0.47}], "trapped_electrons": {"of_the_highest_filled_level": "Zn with 3 O has 17% (and gains 0.50 e), Zn with 3 O has 16% (and gains 0.44 e), Zn with 3 O has 10% (and gains 0.31 e)", "closest_of_those_metals": "Zn–Zn at 2.40 Å, against 2.88 in the perfect film"}, "from_the_chosen_site_Å": 1.78, "film's_change": {"furthest_move": "Zn by 0.41 Å"}, "atoms_within_3.5_Å_xyz": "H 0.00 0.00 0.00; Zn 1.54 0.32 0.45; Zn -1.14 -1.36 0.21; Ga -1.04 0.73 -2.17; O -2.30 -0.08 -1.09; O -0.06 -0.78 -2.56; O -2.07 -0.37 1.80; O 1.50 2.10 1.17; O 2.48 0.11 -1.41; O -0.14 2.27 -1.73; In 0.04 3.06 0.18; O 2.19 -0.60 2.12; Zn 0.68 -2.12 2.31; Zn 0.78 -3.35 0.24", "H's_wavenumbers_cm⁻¹": [1636, 829, 581], "trapped_electrons'_Kohn–Sham_level_eV": {"r²SCAN": -0.39, "HSE06": -1.07, "DD-PBE0": -2.02, "HISS": -1.59, "HSE06, relaxed": -1.05}, "formation_energy_eV": {"r²SCAN": 4.62, "HSE06": 4.31, "DD-PBE0": 3.95, "HISS": 4.46, "HSE06, relaxed": 4.28}, "of_which_the_images'_correction_in_r²SCAN_eV": 0.11, "to_add_for_a_free_energy_eV": {"for its O, against 0.2 bar of O₂": {"100 °C": -0.39}, "for its H, against 0.05 bar of H₂": {"100 °C": 0.3}, "note": "Those two gases can't be in equilibrium together. In H₂, water sets a far lower potential for O, which wasn't calculated."}}], "level_(+1/−1)_from_the_conduction_edge_eV": {"r²SCAN": 0.73, "HSE06": 0.51, "DD-PBE0": 0.1, "HISS": 0.32, "HSE06, relaxed": 0.49}, "stable_charge_at_the_conduction_edge,_before_any_hop": {"r²SCAN": "+1", "HSE06": "+1", "DD-PBE0": "+1", "HISS": "+1", "HSE06, relaxed": "+1"}, "those_methods_agree_on_it": true, "formation_energy_of_this_site's_vacancy_with_no_H,_before_any_settling_elsewhere,_by_charge_eV": {"+2": {"r²SCAN": 3.86, "HSE06": 4.28, "DD-PBE0": 5.22, "HISS": 5.24, "HSE06, relaxed": 4.31}, "0": {"r²SCAN": 3.84, "HSE06": 3.7, "DD-PBE0": 3.79, "HISS": 4.17, "HSE06, relaxed": 3.69}}, "energy_of_filling_it_from_H₂,_for_each_H,_with_electrons_at_the_conduction_edge_eV": {"from charge 0 to +1": {"r²SCAN": -0.68, "HSE06": -0.41, "DD-PBE0": -0.03, "HISS": -0.36, "HSE06, relaxed": -0.39}, "from charge +2 to +1": {"r²SCAN": -0.7, "HSE06": -0.99, "DD-PBE0": -1.47, "HISS": -1.42, "HSE06, relaxed": -1.01}}, "notes": ["At charge 0, in r²SCAN, the highest filled level lies over the conduction edge or within 0.6 eV of it, so in a larger cell the band may take its electrons.", "At charge −1, a start in which the vacancy or its H went to another place or bonding lay 0.2 eV lower in the search."], "note_on_the_runs": "A run of rough relaxations has up to four, with the time of all and the steps of the longest.", "run_times": ["rough r²SCAN relaxations of a search, in our DFT code, 15 runs (154 atoms): 41 to 373 s each on 8 vCPUs (AMD EPYC).", "relaxations with a learned potential, and not DFT, 2 runs (154 atoms): 4 to 7 s each on one shared H100.", "rough r²SCAN relaxations of a search, in our DFT code, 19 runs (154 atoms): 81 to 1,235 s each on 4 vCPUs (AMD EPYC, Intel Xeon).", "r²SCAN relaxation and single point, in our DFT code, 3 runs (154 atoms): 195 to 1,035 s each on 8 vCPUs (AMD EPYC, Intel Xeon).", "single points in HSE06, DD-PBE0, HISS, with the search for lower states, in our DFT code, 2 runs (154 atoms): 39 to 49 s each on one H200.", "HSE06 relaxation and single point, in our DFT code, 2 runs (154 atoms): 24 to 27 s each on one H200.", "r²SCAN force constants by finite differences, in our DFT code, 3 runs (154 atoms): 135 to 227 s each on 8 vCPUs (AMD EPYC).", "single points in HSE06, DD-PBE0, HISS, with the search for lower states, in our DFT code, 2 runs (154 atoms): 49 to 113 s each on one H100.", "HSE06 relaxation and single point, in our DFT code (154 atoms): 1,205 s on 16 vCPUs (AMD EPYC).", "HSE06 relaxation and single point, in our DFT code (154 atoms): 43 s on one H100.", "the molecule O₂ in each method, in our DFT code (2 atoms): 270 s on 8 vCPUs (AMD EPYC).", "the molecule H₂ in each method, in our DFT code (2 atoms): 46 s on one H200.", "r²SCAN relaxation and single point, in our DFT code (154 atoms): 21 s on one H200.", "single points in r²SCAN, HSE06, DD-PBE0, HISS, with the search for lower states, in our DFT code (154 atoms): 91 s on one H200.", "single points in HSE06, with the search for lower states, in our DFT code (154 atoms): 38 s on one H200."]}